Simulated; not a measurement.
{"formula": "K2OsCl4F2", "space_group": "I4/mmm", "property": "band gap", "method": {"name": "HSE06, without phonons or spin–orbit coupling", "program": "dft", "known_error": "In our one test on a magnet of a 4d or 5d metal HSE06's gap was about 2 eV wider than the measured one, and in 44 magnetic insulators of 3d metals it missed by 0.7 eV on average."}, "notes": ["Whether the gap is direct is judged in the zone of the magnetic cell, which is twice as large as the crystal's primitive cell and folds its bands.", "Spin–orbit coupling, which is left out, may change this gap.", "The remaining notes are on the crystal's structure and ground state.", "The magnetic orders were compared without spin–orbit coupling, which is strong on Os, and can change which is lowest.", "r²SCAN+rVV10 can choose the wrong magnetic order, or give one to a crystal that really has none."], "caution": "The crystal's structure or ground state is in some doubt; see the notes after the results.", "values": {"band_gap_eV": 2.22, "gap_type": "indirect", "least_direct_gap_eV": 2.27, "band_gap_with_spin_orbit_eV": null}, "structure": {"cell": {"a": 6.906, "c": 8.479}, "sites": [["K", "4d", 0, 0.5, 0.25], ["Os", "2a", 0, 0, 0], ["Cl", "8h", 0.241, 0.241, 0], ["F", "4e", 0, 0, 0.2244]], "relaxed_in": "r²SCAN+rVV10", "starting_structure": "a calculated one, made by putting other elements into a structure from the Materials Project or the Crystallography Open Database and relaxing it with the learned potential PET-OMat"}, "ground_state": {"method": "r²SCAN+rVV10", "program": "dft", "energy_above_hull_meV_per_atom": 1, "band_gap_eV": 0.96, "band_gap_with_spin_orbit_eV": 0.69, "magnetic_order": "antiferromagnetic"}, "notes_on_the_results": {"notes": ["HSE06 with spin–orbit coupling isn't set up here for magnets. The change that the coupling makes in r²SCAN+rVV10 would leave a gap of 1.95 eV, but what it does to this partly filled shell there needn't hold in HSE06.", "The remaining notes are on the crystal's structure and ground state.", "By the formula's charges, its Os has four 5d electrons, and in an octahedron spin–orbit coupling usually leaves such an ion with no moment (J = 0). So the real crystal may well have no moments on Os, and no order of them. In our tests K₂OsBr₆ and Ba₂YIrO₆ kept their moments even with the coupling, though both are really non-magnetic (Warzanowski et al., doi:10.1103/PhysRevB.108.125120, 2023; and Hammerath et al., arXiv:1707.06027, 2017)."]}, "run_times": {"this_property": ["HSE06 single point with band energies (18 atoms, 3×3×3 k-mesh, bands at 5 k-points, spin-polarised): 59 s on 16 vCPUs (Intel Xeon)."]}}